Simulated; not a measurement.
{"formula": "TaFe4Co", "space_group": "F-43m", "property": "magnetic ground state among collinear orders", "method": {"name": "r²SCAN", "program": "dft", "known_error": "On metals of V to Ni other than oxides and halides in our tests, it told rightly whether a magnet has a net moment or is an antiferromagnet in 82 of 96, made strong magnets' net moments 14% too large on average, and gave moments to 13 of 22 that have no magnetic order. Its competing phases and elements may have used any of our builds. Put on one zero, their energies agreed within 0.13 meV per atom in nine of ten, but about one magnetic run in fifty ended in another state."}, "notes": ["The moments are spins alone, and a site's is that within a sphere whose radius is about 0.4 of its atom's shortest bond.", "The values with spin–orbit coupling rest on a further run, with no atom moved and the spins started along c. All the others leave it out.", "Moments that are too large can reverse the polarisation's sign, as they do in iron.", "r²SCAN puts the magnetic metals Cr, Fe and Co too low in energy beside many of their compounds, so one that has been made can seem unstable, most of all where that element is among its competing phases.", "In our tests r²SCAN made most magnetic metals' net moments too large, a few by over half. A weak moment can be several times too large, and even a large one may not be real."], "caution": "Some of these results are doubtful; see the notes after them.", "structure": {"cell": {"a": 6.697}, "sites": [["Ta", "4a", 0, 0, 0], ["Fe", "16e", 0.6249, 0.6249, 0.6249], ["Co", "4c", 0.25, 0.25, 0.25]], "relaxed_in": "r²SCAN", "starting_structure": "a calculated one from the Alexandria database"}, "values": {"magnetic_order": "ferrimagnetic", "kind_of_order_is_decided_in_this_method": true, "net_moment_μB_per_formula_unit": 9.93, "magnetisation_T": 1.54, "site_moments_μB": {"Ta": -0.67, "Fe": 2.38, "Co": 1.93}, "spin_polarisation_at_fermi_level_percent": -60, "with_spin_orbit": {"sizes_of_spin_moments_μB": {"Ta": 0.64, "Fe": 2.44, "Co": 1.95}, "net_spin_moment_μB_per_formula_unit": 10.26}, "without_it_on_the_same_k_points": {"sizes_of_spin_moments_μB": {"Ta": 0.65, "Fe": 2.43, "Co": 1.95}, "net_spin_moment_μB_per_formula_unit": 10.23}, "list_of_orders": [{"order": "parallel spins on Fe and Co with Ta opposed", "energy_meV_per_magnetic_atom": 0}, {"order": "Co opposed to Fe (spins opposed in none of the Fe–Fe pairs at 2.37 Å and all of the Co–Fe pairs at 2.78 Å)", "energy_meV_per_magnetic_atom": 128}, {"order": "spins opposed in 1/3 of the Fe–Fe pairs at 2.37 Å and 1/3 of the Co–Fe pairs at 2.78 Å", "energy_meV_per_magnetic_atom": 137}]}, "ground_state": {"method": "r²SCAN", "program": "dft", "energy_above_hull_meV_per_atom": 159}, "notes_on_the_results": {"notes": ["By their coarse meshes of k-points, the list's energies can be several meV off.", "The polarisation is averaged over about 0.1 eV, and is negative since it favours the minority spin.", "This is the lowest state found from 12 collinear starts. The list's distances and energies, per Fe or Co atom, are from rougher runs with fewer k-points, on the structure relaxed from parallel spins. With the two compared states relaxed and with the full k-points, the best other state whose large spins aren't parallel lies 130 meV per Fe or Co atom higher. The list leaves out further states, from +158 up."]}}